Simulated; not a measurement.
{"formula": "YGa2Si", "space_group": "P4/mmm", "property": "optical response and colour of a metal", "method": {"name": "r²SCAN", "program": "dft", "known_error": "In our tests on 21 metals, its reflectance near 633 nm missed the measured one by 4 percentage points in the median, but by 19 to 28 in copper, TiN and AuAl₂, and in an earlier test by 38 in VN."}, "notes": ["The spectrum is that of independent particles, without local fields or spin–orbit coupling. The free electrons' damping isn't calculated, but taken as 0.1 eV. The transitions between bands are smeared by 0.1 eV, and their lifetimes, which would smooth peaks and dips, are left out.", "A reflectance is a flat surface's at normal incidence, and the colour is that of its mirror reflection in daylight. They and ε are means over polarisations. The film is free-standing and has that mean ε, and the sunlight is AM1.5G. The sphere is far smaller than the wavelength, and a value for a range is a mean over photon energy.", "The lowest plasmon is taken as the first energy at which ε₁ rises through zero with an ε₂ under 2, or under 5 if that zero is sharp. The strongest peak of energy loss can lie far higher. Over 8 eV ε₁ often grazes zero, so the plasmon can be many eV wide, and another zero could have counted. Its energy hasn't been tested against measurement."], "values": {"unscreened_plasma_energy_of_free_electrons_eV": 7.51, "least_unscreened_plasma_energy_over_polarisations_eV": 7.37, "polarisation_of_plasmon_and_onset": "none, as they are those of the mean ε", "lowest_plasmon_eV": 14.9, "interband_onset_eV": null, "reflectance_percent": {"450 nm": 70, "550 nm": 69, "633 nm": 68, "650 nm": 68}, "permittivity_at_633_nm": {"ε1": -12, "ε2": 26}, "interband_ε2": {"0.5 eV": 84, "0.75 eV": 81, "1 eV": 45, "1.25 eV": 27, "1.5 eV": 24, "2 eV": 25, "3 eV": 14, "5 eV": 6.2}, "plasmonic_quality_−ε1/ε2_at_633_nm": 0.47, "colour_CIELAB": {"L*": 86, "a*": 0, "b*": -1, "C*": 1}, "sunlight_absorbed_by_an_opaque_piece_percent": 24, "daylight_through_a_10_nm_film_percent": 15, "width_of_hyperbolic_range_eV": 0.0, "absorption_of_a_small_sphere_in_water_um2_per_um3": {"400 to 700 nm": 10, "700 to 1350 nm": 3.0}, "mean_interband_ε2_from_800_to_2500_nm": 50}, "structure": {"cell": {"a": 4.156, "c": 4.351}, "sites": [["Y", "1a", 0, 0, 0], ["Ga", "2e", 0, 0.5, 0.5], ["Si", "1c", 0.5, 0.5, 0]], "relaxed_in": "r²SCAN", "starting_structure": "a calculated one from the Alexandria database"}, "ground_state": {"method": "r²SCAN", "program": "dft", "energy_above_hull_meV_per_atom": 174, "magnetic_order": "none"}, "notes_on_the_results": {"notes": ["The free electrons' plasma energy is 7.51 eV (7.4 across c and 7.8 along c). With the transitions between bands, the lowest plasmon lies at 14.90 eV, where the mean ε₁ rises through zero and ε₂, with the free electrons' part, is 0.15.", "The mean ε₂ of the transitions between bands is already over 1 at 0.3 eV, the lowest energy that is looked at, so no onset is given. A clear window, in which it stays under 1 just above the plasmon, is looked for only where the plasmon lies under 5 eV.", "At 633 nm, depending on the polarisation, it reflects 66% across c and 72% along c, a contrast of 6 points.", "The absorption of a small sphere of it in water has no strong, clear peak between 0.5 and 5 eV, but rises to 84 μm² per μm³ by 5 eV. The sphere's plasmon needs ε₁ near −3.5 and a small ε₂."]}, "run_times": {"this_property": ["r²SCAN single point with independent-particle optics (4 atoms, 768 k-points, 384-point k-mesh for the optics, 50 bands, k·p interpolation between the k-points): 33 s on 4 vCPUs (Intel Xeon)."]}}